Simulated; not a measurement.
{"what": "The passage of one Ru atom through monolayer 1H-MoSe₂ with one Mo vacancy.", "series": ["Metals through monolayer 1H-MoSe₂ with one Mo vacancy (the metal changes)", "Ru through openings in monolayer 1H-MoSe₂ (the opening changes)", "Ru through sheets with one metal vacancy (the sheet changes)"], "method": "Plane-wave PAW DFT in our DFT code, with a smooth cutoff about 450 eV, Gaussian smearing of 0.01 eV, a dipole correction and a search for lower electronic states at each minimum and top. Structures, and every value that names no other method, are from r²SCAN+rVV10 on Γ alone, at its own lattice constant. The values of HSE06+rVV10, rev-vdW-DF2, RPBE are single points at those structures, and not their own minima or saddles. HSE06's rVV10 has our DFT code's own fitted damping. RPBE has no dispersion. Each value under energies includes the change that r²SCAN+rVV10 gave on a Γ-centred 3×3 k-mesh. The periodic cell is neutral, with one guest, and the sheet free-standing, with no substrate, metal film or field. Energies are static, with no zero-point or thermal terms, and with collinear spin and no spin–orbit coupling.", "search": "The learned potential PET-MAD-S 1.6 proposed the structures: it dropped the atom on up to ten spots of each face (or of one, where they're alike) and put it at 16 random places in the sheet, all within 2.5 Å of the defect's middle. The minima and tops given here were then relaxed in r²SCAN+rVV10, with every atom free and the cell fixed, the tops by a climbing elastic band. The atom was also dropped into the widest channel in r²SCAN+rVV10 itself. The path is the lowest over all those hops, which may be joined through copies by symmetry. Hops that looked far lower than the highest weren't climbed. No path was tried on which the atom stays behind in place of one of the sheet's, so a lower route may exist. The landings and the path were chosen on the coarser k-mesh. In choosing the deepest minimum, one more within 0.15 eV of the lowest was also compared on the finer one.", "lab_check": "The barriers are unchecked, as we found no measured one for a metal's passage through a known opening. Against related measurements, mostly on supported sheets or bulk crystals, r²SCAN+rVV10 missed two of our marks. Taking a top under the free atom's energy plus 0.3 eV as passable, it gave 4 of 5 reported outcomes (3 of them inferred with DFT's help), but not the only one that was blocked, Au at bilayer silica. For K on graphene it gave a binding 46% (0.46 eV) stronger, and a height just over 7% lower, than those on graphite, against marks of 25% and 7%. It met our marks on 6 bond lengths in graphene's holes (1.2% off on average; 4 are EXAFS fits of N-doped carbon powders) and on adatoms' sites and magnetism (5 of 6 right, but not Co's site).", "known_errors": "The search can miss a lower path or minimum. A second one, with other random starts and twice the effort, moved 5 of 58 random cases' barriers by over 0.1 eV: one down by 0.4 eV (53%), and four up by 8 to 14%. Another learned potential led DFT to a barrier over 0.1 eV lower in 2 of 27 (by 4 to 5%), and to such a deeper minimum in 1 of 28 (by 7% of its binding). Cells about twice as large moved 10 barriers by 0.05 eV on average (1.5% of their mean, but 45% of the smallest), and their binding energies by up to 7%, though the cases that depend most on the k-mesh weren't among them. In 4 cases VASP, on the same structures, differed by up to 0.02 eV in the barrier (at most 8%) and up to 0.13 eV in the binding energy (29% of that one).", "definitions": "A minimum counts if the guest has pulled none of the sheet's atoms from its place and lies within 3.3 Å of the defect's axis, or else only where no other was found. A landing is the lowest such one that an atom dropped from that side relaxed into, which can lie within the sheet, or at which the proposed paths stopped at over 2.2 Å from the middle on that side, if the way from there has the same top. A barrier is the path's top over that landing, so it leaves out the energy to get away again afterwards. The binding energy is the free atom's and the empty sheet's, less that of the deepest minimum that counts, which needn't lie on the path. A height is over the sheet's middle plane, as that lies about the atom. The solid metal is hcp Ru.", "empty_sheet": {"cell": "Mo26Se54", "unstrained_lattice_constant_A": 3.304, "faces_are_alike": true, "widest_straight_channel_radius_to_the_nuclei_A": 1.9, "cell_moment_muB": {"r²SCAN+rVV10": 4.0, "HSE06+rVV10": 4.0, "rev-vdW-DF2": 4.0, "RPBE": 4.0}, "highest_filled_and_lowest_empty_level_from_the_upper_vacuum_eV": {"r²SCAN+rVV10": [-5.33, -4.96], "HSE06+rVV10": [-5.62, -4.79]}, "about": "This is the lowest form that was found from starts near the plain cut. One whose atoms have hopped to other sites could be lower.", "largest_move_as_the_opening_relaxed_A": 0.11}, "free_atom_moment_muB": {"r²SCAN+rVV10": 4.0, "HSE06+rVV10": 4.0, "rev-vdW-DF2": 4.0, "RPBE": 4.0}, "outcome": "From above the atom relaxes as far as it does from below, so no barrier was found on the way in. What holds it back is the depth of its minimum. Another drop stopped further out, at a height of 2.5 Å and 5.2 eV higher in r²SCAN+rVV10, and the hop in from there wasn't climbed. In r²SCAN+rVV10 the opening holds the atom 8.0 eV more tightly than the perfect sheet does, so getting away costs more than passing.", "energies": {"barrier_from_above_eV": {"r²SCAN+rVV10": 0.0}, "binding_energy_eV": {"r²SCAN+rVV10": 10.48, "HSE06+rVV10": 10.57, "rev-vdW-DF2": 10.77, "RPBE": 9.48}, "deepest_minimum_over_the_solid_metal_eV": {"r²SCAN+rVV10": -3.8}, "deepest_minimum_over_an_adatom_on_the_perfect_sheet_eV": {"r²SCAN+rVV10": -8.01, "HSE06+rVV10": -8.39, "rev-vdW-DF2": -7.97, "RPBE": -7.58}}, "agreement": {"binding_energy": "The 4 functionals span 1.29 eV (12% of r²SCAN+rVV10's value), and agree on the sign."}, "landing_from_above": {"height_A": -0.0, "nearest_neighbours_A": {"Se": [2.42, 2.42, 2.52, 2.52, 2.52, 2.52], "Mo": [3.08, 3.08]}, "guest_hirshfeld_moment_muB": 0.0, "guest_bader_charge_e": 0.34, "largest_move_of_a_sheet_atom_A": 0.16, "cell_moment_muB": {"r²SCAN+rVV10": 0.0, "HSE06+rVV10": 0.0, "rev-vdW-DF2": 0.0, "RPBE": 0.0}, "highest_filled_and_lowest_empty_level_from_the_upper_vacuum_eV": {"r²SCAN+rVV10": [-4.84, -4.26], "HSE06+rVV10": [-5.26, -4.09]}}, "structures": {"about": "Cartesian positions in Å, from r²SCAN+rVV10, of the guest and of 24 of the sheet's atoms about its way.", "cell": [[14.866, 8.583, 0.0], [-14.866, 8.583, 0.0], [0.0, 0.0, 17.0]], "empty": ["Mo 3.31 0.01 0.00", "Se -3.25 1.88 1.64", "Se -3.25 1.88 -1.64", "Se 1.57 -0.91 1.59", "Se 1.57 -0.91 -1.59", "Mo -1.61 2.92 0.00", "Se 0.03 1.91 1.59", "Se 0.03 1.91 -1.59", "Mo 1.69 2.92 0.00", "Se 3.31 1.91 1.66", "Se 3.31 1.91 -1.66", "Mo -1.68 -2.93 0.00", "Se 0.00 -3.82 1.66", "Se 0.00 -3.82 -1.66", "Mo 1.65 -2.88 0.00", "Se 3.30 -3.80 1.66", "Se 3.30 -3.80 -1.66", "Se -3.33 -3.84 1.67", "Se -3.33 -3.84 -1.67", "Se -4.98 -0.98 1.67", "Se -4.98 -0.98 -1.67", "Mo -3.33 -0.07 0.00", "Se -1.64 -0.98 1.59", "Se -1.64 -0.98 -1.59"], "landing_from_above": ["Ru -0.26 -0.15 0.00", "Mo 3.41 0.09 0.00", "Se -3.29 1.89 1.65", "Se -3.30 1.89 -1.66", "Se 1.59 -0.84 1.57", "Se 1.59 -0.84 -1.57", "Mo -1.63 2.83 0.00", "Se 0.07 1.80 1.57", "Se 0.07 1.80 -1.57", "Mo 1.78 2.91 0.00", "Se 3.37 1.95 1.68", "Se 3.37 1.95 -1.68", "Mo -1.70 -2.87 0.00", "Se -0.01 -3.80 1.65", "Se -0.01 -3.80 -1.65", "Mo 1.63 -2.83 0.00", "Se 3.28 -3.77 1.66", "Se 3.28 -3.77 -1.66", "Se -3.34 -3.85 1.66", "Se -3.34 -3.85 -1.66", "Se -5.00 -0.97 1.66", "Se -5.00 -0.97 -1.66", "Mo -3.33 -0.04 0.00", "Se -1.76 -1.01 1.70", "Se -1.76 -1.01 -1.70"]}, "run_times": ["relaxation with r²SCAN+rVV10 in our DFT code (3 atoms): 7 s on 8 vCPUs (AMD EPYC).", "starting structures, relaxed by the learned potential PET-MAD-S 1.6 (80 atoms): 45 s on 4 vCPUs (AMD EPYC).", "r²SCAN+rVV10 relaxations in our DFT code, with searches for lower electronic states, 27 runs (80 to 81 atoms): 198 to 2,083 s each on 16 vCPUs (AMD EPYC).", "a search for resting places and paths, by the learned potential PET-MAD-S 1.6 (81 atoms): 131 s on 8 vCPUs (Intel Xeon).", "single points in our DFT code, with searches for lower electronic states, by r²SCAN+rVV10, rev-vdW-DF2, RPBE, 4 runs (1 to 81 atoms): 30 to 1,893 s each on 16 vCPUs (AMD EPYC).", "HSE06+rVV10 single point in our DFT code, started from r²SCAN+rVV10's, with searches for lower electronic states, 3 runs (1 to 81 atoms): 26 to 99 s each on one H200.", "r²SCAN+rVV10 relaxation of the solid metal in our DFT code (2 atoms): 10 s on 8 vCPUs (AMD EPYC)."]}